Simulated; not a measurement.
{"formula": "Sm4HoN5", "space_group": "I4", "property": "relaxed structure and formation energy", "method": {"name": "r²SCAN", "program": "our DFT code", "known_error": "On compounds of trivalent lanthanides with 4f in the core in our tests, it missed measured volumes by 1.5% and five formation enthalpies by 0.1 eV per atom on average. Its competing phases and elements may have used any of our builds. Put on one zero, their energies agreed within 0.13 meV per atom in nine of ten, but about one magnetic run in fifty ended in another state."}, "notes": ["A learned potential took the relaxation's first steps, and DFT finished it. No distortion of lower symmetry was looked for, except any that an order of spins or orbitals brings, so the crystal may be unstable against one.", "The hull is built from a list of measured and predicted phases of these elements, in the same method. Most of those were relaxed by a learned potential and then loosely by DFT, which in a few left the potential's cell as it was.", "A label such as N1 counts that element's sites, in the structure's order.", "Our list of phases has no other structure of this formula, so none was compared.", "Sm and Ho are calculated as trivalent, with their 4f electrons held in the core, so those moments and levels are left out. Their PAW files are pslibrary's, regenerated with an added f projector that was set by agreement with VASP."], "caution": "Some of these results are doubtful; see the notes after them.", "values": {"formation_energy_eV_per_atom": -1.785, "energy_above_hull_meV_per_atom": 12, "band_gap_eV": 0.25, "gap_is_direct": false, "least_direct_gap_eV": 0.45, "density_g_per_cm3": 8.81, "volume_Å3_per_atom": 15.77, "magnetic_order_without_4f_moments": "none", "dimensions_of_bonding": 3, "is_polar": true, "nearest_neighbours_Å": {"Ho–N": 2.43, "Sm–N": 2.48}, "neighbours": {"Sm": "6 N at 2.48 to 2.56 Å, 9 Sm (2 at 3.53, 2 at 3.54 and 5 at 3.56 Å) and 3 Ho (2 at 3.54 and 1 at 3.55 Å) [SmN₆ octahedron]", "Ho": "6 N (1 at 2.43, 4 at 2.46 and 1 at 2.59 Å) and 12 Sm (8 at 3.54 and 4 at 3.55 Å) [HoN₆ octahedron]", "N1": "2 Ho at 2.43 and 2.59 Å and 4 Sm at 2.50 Å", "N2": "1 Ho at 2.46 Å and 5 Sm at 2.48 to 2.56 Å"}, "lowest_mixture_of_other_formulas": [{"formula": "SmN", "space_group": "Fm-3m", "share_of_atoms": 0.8, "formation_energy_eV_per_atom": -1.738, "structure_is_from": "the Materials Project"}, {"formula": "HoN", "space_group": "Fm-3m", "share_of_atoms": 0.2, "formation_energy_eV_per_atom": -2.032, "structure_is_from": "the Materials Project"}], "energy_above_that_mixture_meV_per_atom": 12}, "structure": {"cell": {"a": 7.923, "c": 5.024}, "sites": [["Sm", "8c", 0.1005, 0.2989, 0], ["Ho", "2a", 0, 0, 0.4978], ["N", "2a", 0, 0, 0.0131], ["N", "8c", 0.098, 0.2943, 0.5074]], "relaxed_in": "r²SCAN", "before_relaxation": {"source": "a calculated one from the Alexandria database", "space_group": "I4", "cell": {"a": 7.954, "c": 5.052}, "sites": [["Sm", "8c", 0.1005, 0.299, 0], ["Ho", "2a", 0, 0, 0.4972], ["N", "2a", 0, 0, 0.0179], ["N", "8c", 0.0982, 0.2947, 0.5103]]}}, "notes_on_the_results": {"notes": ["With a gap as narrow as this crystal's, r²SCAN can put the wrong valley lowest, as it does in Ge.", "Through its 6 N, Sm shares edges with 9 Sm and 3 Ho, and corners with 5 Sm (Sm–N–Sm 177 to 178°) and 1 Ho. Through its 6 N, Ho shares edges with 12 Sm, and corners with 4 Sm and 2 Ho (Ho–N–Ho 180°).", "The formation energy is relative to rhombohedral Sm (with weak antiferromagnetic 5d moments in r²SCAN; another order or stacking of that metal may lie slightly lower), hcp Ho (with weak ferromagnetic 5d moments in r²SCAN; another order or stacking of that metal may lie slightly lower) and N₂ molecules.", "Formation energies here have false steps from one lanthanide to the next. The energy above the hull mostly cancels these steps. These calculations overstate the lanthanides' contraction. In our r²SCAN tests against measured cells, insulators' volumes were typically 2% too large with Pr or Nd and 1 to 2% too small with Dy to Tm, against 0.5% too large with Y, La or Lu. Sm's empty 4f level may really lie below the conduction band, and narrow the gap.", "No moments survive from a start with parallel spins.", "The band gap is indirect, from Γ to the zone-boundary point k = (1, 0, 0). The least direct gap lies at the zone-boundary point k = (1, 0, 0). Here k is in the reciprocal axes of the conventional cell.", "In r²SCAN, a gap as narrow as this crystal's is often half the real one, or less."]}, "run_times": {"relaxation_and_ground_state": ["The learned potential PET-OMat, first guess at the structure, which DFT may not use (10 atoms): 10 s on 4 vCPUs (AMD EPYC).", "Our DFT code, r²SCAN single point, 4 runs (10 atoms): from 9 s (96 k-points, light settings) to 19 s (256 k-points) on 4 vCPUs (Intel Xeon), summing to 52 s.", "Our DFT code, r²SCAN relaxation, 2 runs (10 atoms): 8 s (256 k-points, 2 steps) and 11 s (160 k-points, 9 steps) on 16 vCPUs (Intel Xeon).", "Our DFT code, r²SCAN single point with band energies, 2 runs (10 atoms, 160 k-points): 16 s (bands at 22 k-points) and 33 s (bands at 112 k-points) on 4 vCPUs (Intel Xeon).", "Together these used 12 vCPU-minutes."]}}